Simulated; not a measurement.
{"formula": "LaCo2Sn2", "space_group": "C2/m", "property": "plasma frequency and Fermi velocity", "method": {"name": "r²SCAN", "program": "The DFT code and BoltzTraP2 26.3.1", "known_error": "In our tests on 28 metals, its plasma frequencies missed the measured ones by 13% in the median and were mostly too high, most of all in the magnets Fe and FeSn, at 1.7 and 2.6 times the measured."}, "notes": ["BoltzTraP2 interpolated the bands from 6052 irreducible k-points. The sums over the Fermi surface are at 300 K, without spin–orbit coupling. The plasma frequency is Drude's, unscreened. All electrons are taken to have one mean free path λ, which isn't calculated. Correlations that make electrons heavier are left out.", "These are the figures of the magnetic order that is given, and can change much with that order.", "The remaining notes are on the crystal's structure and ground state.", "r²SCAN puts the magnetic metals Cr, Fe and Co too low in energy beside many of their compounds, so one that has been made can seem unstable, most of all where that element is among its competing phases.", "r²SCAN can give a metal moments that are too large, or that the real one lacks, and can choose the wrong order."], "caution": "The crystal's structure or ground state is in some doubt; see the notes after the results.", "values": {"plasma_frequency_eV": 1.96, "rms_fermi_velocity_1e5_m_per_s": 2.46, "resistivity_times_mean_free_path_1e-16_ohm_m2": 34.4, "lowest_plasma_frequency_eV": 1.41, "highest_plasma_frequency_eV": 2.56, "resistivity_times_mean_free_path_along_best_axis_1e-16_ohm_m2": 21.9, "resistivity_times_mean_free_path_along_worst_axis_1e-16_ohm_m2": 59.9}, "structure": {"cell": {"a": 6.33, "b": 6.301, "c": 10.582, "beta": 91.7}, "sites": [["La", "4i", 0.2404, 0, 0.2481], ["Co", "4g", 0, 0.22, 0], ["Co", "4i", 0.2586, 0, 0.6298], ["Sn", "4h", 0, 0.2482, 0.5], ["Sn", "4i", 0.2665, 0, 0.8743]], "relaxed_in": "r²SCAN", "starting_structure": "a calculated one from the Alexandria database"}, "ground_state": {"method": "r²SCAN", "program": "dft", "energy_above_hull_meV_per_atom": 136, "magnetic_order": "antiferromagnetic"}, "notes_on_the_results": {"notes": ["The plasma frequency is 2.56 eV along b, 1.73 at 12° from the normal to the ab plane and 1.41 at 12° from a, with a root mean square of 1.96. On their own k-mesh, these sums have 0.51 states per eV and atom at the Fermi level.", "The resistivity times λ is 21.9 × 10⁻¹⁶ Ω m² along b, 40.4 at 15° from the normal to the ab plane and 59.9 at 15° from a, with a harmonic mean of 34.4.", "The remaining notes are on the crystal's structure and ground state.", "The crystal's relaxation began in space group P2_1/m with 10 atoms in the primitive cell, and didn't keep that symmetry.", "Another structure of this formula, one built by analogy with a form of LaCo₂Ge₂, in space group I4/mmm, lies 6 meV per atom below the crystal."]}, "run_times": {"this_property": ["r²SCAN single point with band energies, 30 runs (20 atoms, 240 k-points, spin-polarised): from 1.9 min (bands at 378 k-points) to 9.1 min (bands at 320 k-points) on 16 vCPUs, summing to 2.2 h.", "BoltzTraP2, band interpolation and Boltzmann transport, 4 runs (20 atoms, 18 bands): from 4 s (100 irreducible k-points) to 28 s (2,082 irreducible k-points) on 4 vCPUs (AMD EPYC), summing to 45 s.", "BoltzTraP2, band interpolation and Boltzmann transport (20 atoms, 18 bands, 6,052 irreducible k-points): 70 s on 32 vCPUs (AMD EPYC).", "Together these used 36 vCPU-hours."]}}